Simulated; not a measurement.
{"formula": "Ba2Mg3Cd", "space_group": "P6_3/mmc", "property": "electric field gradients and quadrupole couplings", "method": {"name": "r²SCAN", "program": "dft", "known_error": "In our tests on 74 crystals, 83 quadrupole couplings of various elements lay typically 10% from the measured ones, and within 25% four times in five, though small ones can be far off."}, "notes": ["The gradients are for atoms at rest. Vzz is the tensor's principal value of largest size. A coupling is the size of eQVzz/h, for the isotope's tabulated quadrupole moment Q (Stone, IAEA, INDC(NDS)-0833, 2021)."], "caution": "Some of these results are doubtful; see the notes after them.", "values": {"sites": {"Ba": {"Vzz_1e21_V_per_m2": 2.17, "asymmetry": 0.0, "isotope": "137Ba", "quadrupole_coupling_size_MHz": 12.4, "highest_NQR_line_MHz": 6.18}, "Mg": {"Vzz_1e21_V_per_m2": -0.06, "asymmetry": 0.49, "Vzz_axis": "along c", "isotope": "25Mg", "quadrupole_coupling_size_MHz": 0.288, "highest_NQR_line_MHz": 0.083}, "Cd": {"Vzz_1e21_V_per_m2": -1.99, "asymmetry": 0.0}}}, "structure": {"cell": {"a": 6.61, "c": 10.232}, "sites": [["Ba", "4f", "1/3", "2/3", 0.0521], ["Mg", "6h", 0.8431, 0.6862, 0.25], ["Cd", "2a", 0, 0, 0]], "relaxed_in": "r²SCAN", "starting_structure": "a guess, made by putting other elements into another crystal's structure, and relaxing or resizing it with learned potentials"}, "ground_state": {"method": "r²SCAN", "program": "dft", "energy_above_hull_meV_per_atom": 0, "magnetic_order": "none"}, "notes_on_the_results": {"notes": ["At Mg, a coarser mesh of k-points changes the gradient by 45%.", "At Ba and Cd, a coarser mesh of k-points may change the gradient by up to a quarter, or by 0.04 × 10²¹ V/m² where it is small.", "The remaining notes are on the crystal's structure and ground state.", "Learned potentials relaxed some other structures of this formula and put them higher, and DFT didn't calculate them, so one may still be lower."]}, "run_times": {"this_property": ["r²SCAN single point with electric field gradients (12 atoms, 700 k-points): 8 s on 16 vCPUs (AMD EPYC).", "r²SCAN single point with electric field gradients (12 atoms, 320 k-points): 22 s on 4 vCPUs (Intel Xeon).", "Together these used 3.6 vCPU-minutes."]}}